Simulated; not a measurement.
{"formula": "CoMnCrO4", "space_group": "P4_122", "property": "effective masses", "method": {"name": "r²SCAN+U without spin–orbit coupling or phonons, as the bare bands' conductivity masses, averaged over each edge's carriers at 300 K", "program": "The DFT code and BoltzTraP2 26.3.1"}, "notes": ["A carrier's mass is the harmonic mean over directions.", "The distance to the next band is the least at one k-point, among the states within 0.1 eV of the edge.", "The masses are averaged over magnetic domains.", "The moments are held in their order, which a real crystal may have lost at 300 K. Another order, even of nearly the same energy, can halve or double a heavy mass.", "These masses can depend strongly on the U, and with the same U two codes differed by a quarter in one of our tests. Real carriers in such a crystal may hop as small polarons, which are left out.", "The remaining notes are on the crystal's structure and ground state.", "In our tests on oxides, the gap in r²SCAN with a U missed measured ones by 0.5 eV on average, and was about as often too wide as too narrow.", "r²SCAN+U can choose the wrong magnetic order, or give one to a crystal that really has none."], "caution": "Some of these results are doubtful; see the notes after them.", "values": {"electron_mass_mₑ": 1.8, "electron_masses_by_direction_mₑ": {"in the ab plane": 1.5, "along c": 3.3}, "electron_density_of_states_mass_mₑ": 1.6, "effective_density_of_conduction_states_at_300_K_per_cm3": 5.2e+19, "conduction_bottom_at": "M", "distance_to_the_next_conduction_band_of_its_spin_eV": 0.05, "hole_mass_mₑ": 5.8, "hole_masses_by_direction_mₑ": {"in the ab plane": 9.4, "along c": 3.2}, "hole_density_of_states_mass_mₑ": 4.2, "effective_density_of_valence_states_at_300_K_per_cm3": 2.1e+20, "valence_top_at": "X", "distance_to_the_next_valence_band_of_its_spin_eV": 0.01}, "structure": {"cell": {"a": 5.887, "c": 8.315}, "sites": [["Co", "4a", 0, 0.2453, 0], ["Mn", "4c", 0.2483, 0.2483, 0.375], ["Cr", "4b", 0.5, 0.2461, 0], ["O", "8d", 0.0268, 0.2435, 0.7681], ["O", "8d", 0.2433, 0.4674, 0.9888]], "relaxed_in": "r²SCAN+U (U = 2.3 eV on Co, 1.7 eV on Mn and 1 eV on Cr)", "starting_structure": "a calculated one from the Open Quantum Materials Database"}, "ground_state": {"method": "r²SCAN+U", "program": "dft", "energy_above_hull_meV_per_atom": 73, "magnetic_order": "antiferromagnetic"}, "notes_on_the_results": {"on_the_method": {"known_error": "We have no test on magnets or on bands as narrow as its holes', whose masses depend strongly on the functional and the U, and whose real carriers often hop as small polarons."}}, "run_times": {"this_property": ["r²SCAN+U single point with band energies, 5 runs (28 atoms, 192 k-points, spin-polarised): from 62 s (bands at 63 k-points) to 4.5 min (bands at 284 k-points) on 16 vCPUs, summing to 12 min.", "BoltzTraP2, band interpolation and Boltzmann transport (28 atoms, 22 bands, 408 irreducible k-points): 10 s on 4 vCPUs (AMD EPYC).", "Together these used 3.3 vCPU-hours."]}}